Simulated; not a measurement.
{"formula": "Sr3Ca7Ga4", "space_group": "C2/m", "property": "electric field gradients and quadrupole couplings", "method": {"name": "r²SCAN", "program": "dft", "known_error": "These runs use the DFT code's usual PAW data, as the ground state did."}, "notes": ["The gradients are for atoms at rest. Vzz is the tensor's principal value of largest size. A coupling is the size of eQVzz/h, for the isotope's tabulated quadrupole moment Q (Stone, IAEA, INDC(NDS)-0833, 2021). A site's number counts its element's sites in the structure's order.", "The gradients are those of the magnetic state, whose order, uneven filling of the orbitals or slight distortion can give a site a gradient or an asymmetry that the structure's symmetry forbids. Where it makes a site's atoms differ, the largest is given. An NQR line leaves out the hyperfine field of that order, which would split it."], "caution": "The crystal's structure or ground state is in some doubt; see the notes after the results.", "values": {"sites": {"Sr1": {"Vzz_1e21_V_per_m2": -3.62, "asymmetry": 0.36, "isotope": "87Sr", "quadrupole_coupling_size_MHz": 26.7, "highest_NQR_line_MHz": 4.4}, "Sr2": {"Vzz_1e21_V_per_m2": 6.21, "asymmetry": 0.0, "isotope": "87Sr", "quadrupole_coupling_size_MHz": 45.8, "highest_NQR_line_MHz": 7.63}, "Ca1": {"Vzz_1e21_V_per_m2": -4.46, "asymmetry": 0.12, "isotope": "43Ca", "quadrupole_coupling_size_MHz": 4.4, "highest_NQR_line_MHz": 0.942}, "Ca2": {"Vzz_1e21_V_per_m2": 2.02, "asymmetry": 0.05, "isotope": "43Ca", "quadrupole_coupling_size_MHz": 1.99, "highest_NQR_line_MHz": 0.427}, "Ca3": {"Vzz_1e21_V_per_m2": -0.96, "asymmetry": 0.05, "isotope": "43Ca", "quadrupole_coupling_size_MHz": 0.947, "highest_NQR_line_MHz": 0.203}, "Ca4": {"Vzz_1e21_V_per_m2": 3.38, "asymmetry": 0.06, "isotope": "43Ca", "quadrupole_coupling_size_MHz": 3.33, "highest_NQR_line_MHz": 0.714}, "Ga1": {"Vzz_1e21_V_per_m2": -4.06, "asymmetry": 0.76, "Vzz_axis": "along b", "isotope": "69Ga", "quadrupole_coupling_size_MHz": 16.8, "highest_NQR_line_MHz": 9.17}, "Ga2": {"Vzz_1e21_V_per_m2": 5.51, "asymmetry": 0.76, "Vzz_axis": "at 30° to its shortest bond (to Ca)", "isotope": "69Ga", "quadrupole_coupling_size_MHz": 22.8, "highest_NQR_line_MHz": 12.4}}}, "structure": {"cell": {"a": 18.475, "b": 5.265, "c": 12.217, "beta": 127.47}, "sites": [["Sr", "2a", 0, 0, 0], ["Sr", "4i", 0.307, 0, 0.2885], ["Ca", "2c", 0, 0, 0.5], ["Ca", "4i", 0.1698, 0, 0.4097], ["Ca", "4i", 0.3063, 0, 0.9649], ["Ca", "4i", 0.4869, 0, 0.7232], ["Ga", "4i", 0.0983, 0, 0.824], ["Ga", "4i", 0.3197, 0, 0.7248]], "relaxed_in": "r²SCAN", "starting_structure": "a calculated one from the Alexandria database"}, "ground_state": {"method": "r²SCAN", "program": "dft", "energy_above_hull_meV_per_atom": 59, "magnetic_order": "ferrimagnetic"}, "notes_on_the_results": {"notes": ["At Sr1, Sr2, Ca1, Ca2, Ca3 and Ca4, a coarser mesh of k-points may change the gradient by up to a quarter, or by 0.04 × 10²¹ V/m² where it is small.", "The remaining notes are on the crystal's structure and ground state.", "DFT often gives a metal weak moments that the real one lacks, so this one's may not be real."]}, "run_times": {"this_property": ["r²SCAN single point with electric field gradients (14 atoms, 432 k-points, spin-polarised): 2.6 min on 16 vCPUs (Intel Xeon).", "r²SCAN single point with electric field gradients on a coarser k-mesh as a check (14 atoms, 192 k-points, spin-polarised): 52 s on 16 vCPUs (Intel Xeon).", "Together these used 55 vCPU-minutes."]}}